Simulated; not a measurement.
{"formula": "TbPS", "space_group": "Pnma", "property": "elastic stiffness", "method": {"name": "r²SCAN, from the stresses under strains of about 1% with the atoms relaxed, at 0 K", "program": "our DFT code", "known_error": "In our tests of r²SCAN on semiconductors and insulators without moments, the bulk modulus was typically 6% from the measured one (167 crystals), and the shear modulus 4%, mostly too high (57)."}, "notes": ["The constants are the independent ones, in Voigt's notation, with x along a and y in the plane of a and b.", "The first three moduli are a polycrystal's, as Hill's means of Reuss's and Voigt's bounds, and they give the sound speeds and the Debye temperature. The hydrostatic bulk modulus is a single crystal's, in the limit of zero pressure. The minimum conductivity is Cahill's estimate of what vibrations alone would carry in the same solid fully disordered, at high temperature, and isn't the crystal's.", "An elastically stable crystal can still have unstable vibrations.", "With 4f held in the core, any softening from those electrons' order or their response to a strain is left out. In our tests on 19 such crystals of trivalent lanthanides, eight of them elements, the bulk modulus was typically 4% from the measured one.", "The remaining notes are on the crystal's structure and ground state.", "Tb is calculated as trivalent, with its 4f electrons held in the core, so their moment and levels are left out. Its PAW file is pslibrary's, regenerated with an added f projector that was set by agreement with VASP."], "values": {"bulk_modulus_GPa": 87.5, "shear_modulus_GPa": 57.0, "young_modulus_GPa": 140, "poisson_ratio": 0.23, "elastically_stable": true, "elastic_constants_GPa": {"C11": 189, "C12": 17.0, "C13": 50.8, "C22": 216, "C23": 41.6, "C33": 165, "C44": 45.7, "C55": 46.0, "C66": 49.9}, "density_g_per_cm3": 6.1, "hydrostatic_bulk_modulus_GPa": 87.5, "bulk_modulus_bounds_GPa": [87.5, 87.6], "shear_modulus_bounds_GPa": [54.9, 59.0], "universal_anisotropy_index": 0.37, "bulk_over_shear_modulus": 1.54, "young_moduli_along_x_y_z_GPa": [173, 205, 145], "linear_compressibilities_along_x_y_z_per_TPa": [3.92, 3.57, 3.95], "longitudinal_sound_speed_km_per_s": 5.18, "transverse_sound_speed_km_per_s": 3.06, "mean_sound_speed_km_per_s": 3.39, "debye_temperature_K": 370, "minimum_lattice_thermal_conductivity_W_per_m_K": 0.85}, "structure": {"cell": {"a": 5.392, "b": 5.349, "c": 16.757}, "sites": [["Tb", "4c", 0.0136, 0.25, 0.1469], ["Tb", "4c", 0.4848, 0.25, 0.862], ["P", "8d", 0.2037, 0.539, 0.9973], ["S", "4c", 0.01, 0.25, 0.3162], ["S", "4c", 0.4861, 0.25, 0.689]], "relaxed_in": "r²SCAN", "starting_structure": "a calculated one from the Materials Project"}, "ground_state": {"method": "r²SCAN", "program": "our DFT code", "energy_above_hull_meV_per_atom": 0, "magnetic_order_without_4f_moments": "none"}, "notes_on_the_results": {"notes": ["The remaining notes are on the crystal's structure and ground state.", "At its size, the gap in r²SCAN is typically 20 to 40% too narrow, by our tests, and can be under half the real one."]}, "run_times": {"this_property": ["Our DFT code, r²SCAN relaxation in a fixed cell for the elastic constants, 7 runs (24 atoms, 120 k-points): from 32 s (3 steps) to 52 s (5 steps) on 16 vCPUs (AMD EPYC), summing to 5.2 min."]}}